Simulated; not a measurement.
{"formula": "BaCu4TiO(PO4)4", "space_group": "P42_12", "property": "band gap", "method": {"name": "HSE06, without phonons or spin–orbit coupling", "program": "dft", "known_error": "In our tests on nine magnetic oxides of copper, HSE06's gap was always wider than the measured one, by 1.4 eV on average."}, "notes": ["Excitations within a partly filled d shell can absorb light far below this gap.", "The remaining notes are on the crystal's structure and ground state.", "r²SCAN can choose the wrong magnetic order, or give one to a crystal that really has none."], "structure": {"cell": {"a": 9.604, "c": 7.147}, "sites": [["Ba", "2a", 0, 0, 0], ["Cu", "8g", 0.0133, 0.2684, 0.4033], ["Ti", "2c", 0, 0.5, 0.9801], ["P", "8g", 0.1912, 0.7201, 0.7389], ["O", "2c", 0, 0.5, 0.2175], ["O", "8g", 0.1091, 0.6645, 0.9065], ["O", "8g", 0.123, 0.8379, 0.2698], ["O", "8g", 0.1346, 0.6512, 0.5545], ["O", "8g", 0.1543, 0.182, 0.2463]], "relaxed_in": "r²SCAN", "starting_structure": "a measured one from the Crystallography Open Database"}, "values": {"band_gap_eV": 4.22, "gap_type": "indirect", "valence_top_at": "X", "conduction_bottom_at": "R", "least_direct_gap_eV": 4.25, "least_direct_gap_at": "X", "sizes_of_the_largest_moments_within_atomic_spheres_μB": {"Cu": 0.77}}, "measured": ["Measured: ordered moment 0.8 μB (for Cu, on each Cu site, at 1.5 K, by neutron diffraction, on a powder)."], "ground_state": {"method": "r²SCAN", "program": "dft", "energy_above_hull_meV_per_atom": 0, "band_gap_eV": 1.84, "magnetic_order": "antiferromagnetic"}, "run_times": {"this_property": ["HSE06 single point with band energies (54 atoms, 8 k-points, bands at 2 k-points, spin-polarised): 1.9 min on 32 vCPUs (AMD EPYC)."]}}